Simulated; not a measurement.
{"formula": "Cs2In2(Te4O10)(TeO3)2", "space_group": "P-1", "property": "relaxed structure and ground state", "method": {"name": "r²SCAN", "program": "VASP 6.6.1", "in_general": "The crystal is relaxed with density functional theory in VASP, a plane-wave PAW code, using r²SCAN, a meta-GGA functional, with spin. DFT starts from a learned potential's guess (PET-MAD or PET-OMat) where that lies near the starting structure, and from the starting structure too where the guess goes far. A few collinear magnetic orders are tried wherever a moment survives, and the relaxation keeps the starting symmetry unless such an order lowers it. All this is at 0 K, for perfectly ordered crystals, without zero-point energy, spin–orbit coupling, a Hubbard U or long-range dispersion forces. VASP gives the energies, forces and stresses, and our own optimiser moves the atoms and the cell, with the stress corrected for the finite cutoff."}, "notes": ["Its formula, as written here, counts as 2 formula units."], "structure": {"cell": {"a": 5.825, "b": 7.85, "c": 11.344, "alpha": 79.25, "beta": 89.46, "gamma": 70.06}, "sites": [["Cs", "2i", 0.175, 0.6126, 0.3389], ["In", "1a", 0, 0, 0], ["In", "1f", 0.5, 0, 0.5], ["Te", "2i", 0.0719, 0.8278, 0.6527], ["Te", "2i", 0.2187, 0.5139, 0.9206], ["Te", "2i", 0.4859, 0.0222, 0.1659], ["O", "2i", 0.1107, 0.4709, 0.1015], ["O", "2i", 0.168, 0.2219, 0.4277], ["O", "2i", 0.1709, 0.7611, 0.9193], ["O", "2i", 0.2273, 0.5783, 0.734], ["O", "2i", 0.2407, 0.127, 0.9017], ["O", "2i", 0.2775, 0.8921, 0.1473], ["O", "2i", 0.2885, 0.8166, 0.5302], ["O", "2i", 0.4083, 0.0794, 0.673]], "relaxed_in": "r²SCAN", "starting_structure": "a measured one from the Crystallography Open Database", "before_relaxation": {"space_group": "P-1", "cell": {"a": 5.808, "b": 7.746, "c": 11.288, "alpha": 79.55, "beta": 89.42, "gamma": 69.38}, "sites": [["Cs", "2i", 0.1813, 0.61, 0.3391], ["In", "1a", 0, 0, 0], ["In", "1f", 0.5, 0, 0.5], ["Te", "2i", 0.0766, 0.8259, 0.6523], ["Te", "2i", 0.2215, 0.5085, 0.9205], ["Te", "2i", 0.4861, 0.0241, 0.1659], ["O", "2i", 0.1107, 0.465, 0.1026], ["O", "2i", 0.1648, 0.2218, 0.4293], ["O", "2i", 0.184, 0.7561, 0.9228], ["O", "2i", 0.2338, 0.5731, 0.7342], ["O", "2i", 0.2395, 0.1287, 0.9023], ["O", "2i", 0.2743, 0.8955, 0.1481], ["O", "2i", 0.2936, 0.8137, 0.5306], ["O", "2i", 0.4068, 0.0767, 0.6727]]}}, "values": {"volume_Å3_per_atom": 18.39, "density_g_per_cm3": 5.27, "formation_energy_eV_per_atom": -1.414, "cohesive_energy_eV_per_atom": 3.9, "band_gap_eV": 3.55, "least_direct_gap_eV": 3.61, "magnetic_order": "none"}, "measured": ["Measured at 298 K: a = 5.808 Å, b = 7.746 Å, c = 11.288 Å, α = 79.55°, β = 89.42° and γ = 69.38° (Bae et al., Inorganic Chemistry, 2014; COD 4341257). The relaxed volume is 2.5% larger. In the measured cell, the relaxed fractional coordinates put every atom within 0.08 Å of its measured place."], "notes_on_the_results": {"notes": ["Relaxed Cs₂In₂(Te₄O₁₀)(TeO₃)₂ (its formula unit is taken as CsInTe₃O₈): space group P-1, 26 atoms in the primitive cell, 18.39 Å³ per atom, 5.27 g/cm³", "Neighbours: Cs has 10 O at 3.00 to 3.79 Å [1 more O at 3.95 Å]. In1 and In2 have 6 O at 2.16 to 2.18 Å [InO₆ octahedron, angles 86 to 94°]. Te1 and Te3 have 3 O at 1.86 to 1.91 Å [TeO₃ trigonal pyramid]. Te2 has 4 O at 1.86 to 2.14 Å. O1 has 2 Te at 1.90 and 2.14 Å (102° apart) and 1 Cs at 3.17 Å. O2 and O7 have 1 Te at 1.86 Å, 1 In at 2.16 to 2.17 Å (Te–O–In 120 to 121°) and 2 Cs (1 at 3.06 to 3.12 and 1 at 3.48 to 3.79 Å). O3 has 1 Te at 1.86 Å and 1 In at 2.17 Å (Te–O–In 147°). O4 has 2 Te at 1.91 and 2.09 Å (119° apart) and 2 Cs at 3.36 and 3.45 Å. O5 and O8 have 1 Te at 1.87 to 1.88 Å, 1 In at 2.17 to 2.18 Å (Te–O–In 119 to 137°) and 1 Cs at 3.42 to 3.49 Å. O6 has 1 Te at 1.87 Å, 1 In at 2.17 Å (Te–O–In 119°) and 1 Cs at 3.00 Å. The shortest Cs–Te distance is 4.15 Å.", "Formation energy: −1.414 eV per atom, from bcc Cs (space group Im-3m), tetragonal In (space group I4/mmm), trigonal Te (space group P3_121) and O₂ molecules.", "Magnetism: no moments survive from a start with parallel spins.", "Band gap (r²SCAN): 3.55 eV, indirect, from a point near k = (0.22, 0.54, 0.46) to a point near k = (0.5, 0.3, 0.33). The least direct gap is 3.61 eV, at a point near k = (0.43, 0.62, 0.54). Here k is in the reciprocal axes of the conventional cell."]}, "run_times": {"this_calculation": ["The learned potential PET-MAD, first guess at the structure, which DFT may not use (26 atoms): 19 s on 4 vCPUs (Intel Xeon).", "VASP, r²SCAN single point, 2 runs (26 atoms): 5.7 min (12 k-points, spin-polarised, light settings) and 9.4 min (48 k-points) on 16 vCPUs (AMD EPYC).", "The learned potential PET-OMat, finite-difference Hessian to precondition DFT's relaxation (26 atoms): 15 s on 4 vCPUs (Intel Xeon).", "VASP, r²SCAN relaxation (26 atoms, 12 k-points, 7 steps): 20 min on 16 vCPUs (AMD EPYC).", "VASP, r²SCAN single point with band energies (26 atoms, 24 k-points, bands at 217 k-points): 54 min on 16 vCPUs (AMD EPYC).", "Together these used 24 vCPU-hours."]}}